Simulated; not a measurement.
{"formula": "DyPdBi", "space_group": "F-43m", "property": "point defect", "of": {"defect": "Sn on Bi's site"}, "method": {"name": "HSE06 supercell at one k-point, with the atoms held where r²SCAN left them after a search in PBEsol, and corrected for its size", "program": "VASP 6.6.1, with our DFT code for the band gap and the permittivities, and pydefect 0.10.1 for the correction", "known_error": "Only two deep acceptors' levels were checked, which were 0.06 and 0.13 eV deeper than measured; those tests had no host whose gap r²SCAN closes."}, "notes": ["Charges from +1 to −1 were calculated, in a supercell of 48 atoms whose images lie 11.5 Å apart. There, at one mean-value k-point, away from Γ, VASP relaxed eight defect structures with PBEsol, and then, with r²SCAN, the best at each charge that the defect held. A relaxation stops, often at its first step in the second functional, once it is predicted to gain under 4 meV more in the first or 8 meV in the second, and that gain is counted. One that runs out of steps may have up to 50 meV left. The size correction (after Kumagai and Oba) uses a static permittivity of 20, from our DFT code's perturbation theory with r²SCAN. That functional gives this crystal a direct gap of only 0.09 eV, so the permittivity is a rough one, from a coarse k-mesh that avoids the points of high symmetry.", "This method can miss carriers that trap themselves on low-spin Co in its oxides, so it may miss one on Pd here, and a shallow level may in truth be deep.", "A shallow level's depth isn't the hybrid's own, since the model takes its mass and permittivity from the study in r²SCAN.", "The remaining notes are on the crystal's structure and ground state.", "Dy is calculated as trivalent, with its 4f electrons held in the core, so their moment and levels are left out. Its PAW file is pslibrary's, regenerated with an added f projector that was set by agreement with VASP.", "Without spin–orbit coupling, the gap in r²SCAN of a compound of Pb, Bi or Po can be far wider than the real one, as it is in PbTe and Bi₂Te₃.", "The ground state's values with spin–orbit coupling are our DFT code's without it, plus the changes that VASP finds in r²SCAN, since our DFT code can't add it with our PAW files that hold 4f electrons in the core."], "caution": "Some of these results are doubtful; see the notes after them.", "structure": {"cell": {"a": 6.668}, "sites": [["Dy", "4a", 0, 0, 0], ["Pd", "4c", 0.25, 0.25, 0.25], ["Bi", "4b", 0.5, 0.5, 0.5]], "relaxed_in": "r²SCAN", "starting_structure": "a calculated one from the Materials Project"}, "values": {"host_band_gap_eV": 0.24, "stable_charges": [0, -1], "transition_levels": [{"charges": "0/-1", "above_valence_band_eV": 0.0, "below_conduction_band_eV": 0.24, "kind": "shallow acceptor"}]}, "ground_state": {"method": "r²SCAN", "program": "our DFT code", "energy_above_hull_meV_per_atom": 0, "magnetic_order_without_4f_moments": "none"}, "notes_on_the_results": {"notes": ["VASP then ran HSE06 on two of the defect's structures and on the perfect cell, with the atoms held. Those are the states that were stable in r²SCAN or might become so, and the hybrid hasn't tested any other charge. The valence-band top is the perfect cell's highest level, moved by r²SCAN's step from its k-point to the true top, and the gap of 0.2 eV is HSE06's by our DFT code. Spin–orbit coupling is left out, and may narrow that gap by up to about 1 eV. The 4f electrons of Dy are held in the core, so any band edge, level or trapping that they would bring is left out.", "As the Fermi level rises through the gap, the defect's charge goes from 0 to −1. (0/−1) is shallow: no deeper state of its hole was found, and a hydrogen-like model with a calculated band mass of 0.25 free-electron masses binds it by under 0.01 eV. No positive state was found to be stable in the gap.", "Counting from the valence-band top, the study from r²SCAN's energies, in the same gap, has (0/−1) shallow, under 0.01 eV from the valence-band top by a hydrogen-like model.", "At a charge of −1, it has 4 Pd at 2.84 Å and 6 Dy at 3.29 Å, where Bi had 4 Pd at 2.89 Å and 6 Dy at 3.33 Å.", "In HSE06 some of the charge is in a band at a charge of 0, so that state is left out.", "These further numbers aren't settled. A state at a charge of 0 isn't counted, since some of the charge is in a band. If it is counted, then by HSE06's own states, at 0 and −1, (0/−1) lies 0.35 eV inside the valence band. The energy of so spread a hole depends on the cell. At its one k-point, the perfect crystal's highest filled level lies 0.60 eV below the valence-band top, and the hole gains up to 0.11 eV by exchange with itself.", "With so narrow a gap in r²SCAN the bands are far from parabolic, so the band mass is rough, and so is a shallow level's depth. Only the nearest neighbours are listed, so longer bonds may be left out."]}, "run_times": {"this_property": ["Our DFT code, r²SCAN single point, 2 runs (3 atoms): 4 s (5×5×5 k-mesh) and 13 s (14×14×14 k-mesh) on 4 vCPUs (AMD EPYC).", "Our DFT code, HSE06 single point (3 atoms, 6×6×6 k-mesh): 9 s on 16 vCPUs (AMD EPYC).", "Our DFT code, HSE06 single point with band energies, 3 runs (3 atoms, 6×6×6 k-mesh, bands at 2 k-points): 20 to 24 s each on 16 vCPUs (AMD EPYC), summing to 65 s.", "Our DFT code, r²SCAN single point with band energies (3 atoms, 6×6×6 k-mesh, bands at 4 k-points): 4 s on 4 vCPUs (AMD EPYC).", "Our DFT code, r²SCAN DFPT permittivity and Born charges with their ground state (3 atoms, 5×5×5 k-mesh): 43 s on 4 vCPUs (AMD EPYC).", "Our DFT code, r²SCAN DFPT Γ-point phonons with their ground state (3 atoms, 5×5×5 k-mesh): 58 s on 4 vCPUs (AMD EPYC).", "pydefect, finite-size charge corrections, 8 runs: 3 to 7 s each on 4 vCPUs (AMD EPYC), summing to 42 s.", "Its runs, timed or not, include those on the perfect crystal, and the semilocal search for the defect's structures."]}}